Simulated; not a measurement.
{"formula": "SnH2I2", "space_group": "C2/m", "property": "orbital make-up of the electronic states", "method": {"name": "r²SCAN+rVV10, with Löwdin's projections of the states", "program": "our DFT code", "known_error": "In our tests on 61 crystals, our DFT code and VASP agreed within 0.05 eV on a centre and 1 point on a share nine times in ten, but another choice of orbitals often changes a share by 10 to 60% of itself, and typically moves a centre by 0.1 eV, or by 0.3 for an early metal's d and 0.7 for a metal's p."}, "notes": ["Our DFT code projects the states on free atoms' orbitals, made orthogonal by Löwdin's method, and our own script averages over energy, so counts and shares are approximate.", "A shell's centre is the mean energy of the middle 80% of its filled states, over all its element's atoms, and its marks are the means around their 10% and 90% points. Its count includes its share of the bonds, so a formally empty shell has one too.", "Energies are from the valence-band top, and states are counted down to −12 eV, or −17 for Sn 5s, Sn 5p and I 5p. A shell may have gaps between its marks, so its centre is a mean and needn't be a level. Weight in a distant band can pull a mark far out, and the centre too.", "The shares of the highest filled and the lowest empty state are means over any states that are degenerate with them. Those within 0.3 eV can differ, since a flatter band nearby can outweigh that state.", "The rest of the states lies in shells that aren't named, such as most elements' outer s, or in no orbital, as between the atoms.", "These states are calculated without spin–orbit coupling, which would split I 5p and Sn 5p.", "The remaining notes are on the crystal's structure and ground state.", "The gap in r²SCAN+rVV10 is typically 20 to 30% too narrow, by our tests."], "values": {"filled_shells": {"Sn 5s": {"electrons_per_atom": 1.9, "centre_eV": -5.72, "lower_mark_eV": -8.6, "upper_mark_eV": -0.8}, "Sn 5p": {"electrons_per_atom": 1.7, "centre_eV": null, "lower_mark_eV": null, "upper_mark_eV": -1.4}, "H 1s": {"electrons_per_atom": 1.0, "centre_eV": -5.7, "lower_mark_eV": -6.1, "upper_mark_eV": -5.4}, "I 5p": {"electrons_per_atom": 5.2, "centre_eV": -2.03, "lower_mark_eV": -4.0, "upper_mark_eV": -0.8}}, "shares_within_0.3_eV_of_the_valence_band_top_percent": {"I 5p": 73, "Sn 5s": 21, "Sn 5p": 5, "the rest": 1}, "shares_within_0.3_eV_of_the_conduction_band_bottom_percent": {"Sn 5p": 63, "I 5p": 21, "Sn 5s": 7, "H 1s": 1, "the rest": 9}, "shares_of_the_highest_filled_state_percent": {"I 5p": 75, "Sn 5s": 21, "Sn 5p": 4, "the rest": 1}, "shares_of_the_lowest_empty_state_percent": {"Sn 5p": 60, "I 5p": 22, "Sn 5s": 7, "H 1s": 1, "the rest": 9}}, "structure": {"cell": {"a": 7.65, "b": 11.916, "c": 7.613, "beta": 112.3}, "sites": [["Sn", "4g", 0, 0.1615, 0], ["H", "4i", 0.3262, 0, 0.3428], ["H", "4i", 0.3769, 0, 0.276], ["I", "8j", 0.2492, 0.1757, 0.7482]], "relaxed_in": "r²SCAN+rVV10", "starting_structure": "a calculated one from the Open Quantum Materials Database"}, "ground_state": {"method": "r²SCAN+rVV10", "program": "our DFT code", "energy_above_hull_meV_per_atom": 65, "magnetic_order": "none"}, "notes_on_the_results": {"notes": ["Part of Sn 5p lies far down, among the s bands, which pull its lower mark down to −11.1 eV, and can pull its centre too, which comes out at −3.45 eV, so neither is given as a value."]}, "run_times": {"this_property": ["Our DFT code, r²SCAN+rVV10 single point with density of states (10 atoms, 4×4×4 k-mesh, 648-point k-mesh for the density of states): 40 s on 16 vCPUs (Intel Xeon)."]}}